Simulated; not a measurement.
{"formula": "MgGeO3", "space_group": "Pbca", "property": "point defect", "of": {"defect": "O vacancy", "site": ["O", "8c", 0.0335, 0.6871, 0.4853]}, "method": {"name": "HSE06 supercell at one k-point, with the atoms held where r²SCAN left them after a search in PBEsol, and corrected for its size", "program": "VASP 6.6.1, with our DFT code for the band gap and the permittivities, and pydefect 0.10.1 for the correction", "known_error": "Seven anion vacancies' levels were 0.5 eV from measured ones on average."}, "notes": ["Only the nearest neighbours are listed, so longer bonds may be left out.", "The remaining notes are on the crystal's structure and ground state.", "A real form can lie above another if it is made at high pressure or temperature. DFT can also misrank two forms, as r²SCAN puts rutile above anatase, and hcp Co above bcc.", "The gap in r²SCAN is typically 20 to 30% too narrow, by our tests."], "caution": "Some of these results are doubtful; see the notes after them.", "values": {"host_band_gap_eV": 4.99, "stable_charges": [2, 0], "further_charges_may_be_stable": true, "transition_levels": [{"charges": "+2/0", "above_valence_band_eV": 2.54, "below_conduction_band_eV": 2.45}]}, "structure": {"cell": {"a": 5.344, "b": 18.852, "c": 8.947}, "sites": [["Mg", "8c", 0.1506, 0.1233, 0.1569], ["Mg", "8c", 0.1583, 0.1222, 0.5115], ["Ge", "8c", 0.0406, 0.7293, 0.6547], ["Ge", "8c", 0.1939, 0.0278, 0.8398], ["O", "8c", 0.0195, 0.6791, 0.1596], ["O", "8c", 0.0335, 0.6871, 0.4853], ["O", "8c", 0.1283, 0.5557, 0.678], ["O", "8c", 0.1616, 0.1931, 0.7085], ["O", "8c", 0.1696, 0.5696, 0.988], ["O", "8c", 0.184, 0.5647, 0.3379]], "relaxed_in": "r²SCAN", "starting_structure": "a calculated one from the Materials Project"}, "ground_state": {"method": "r²SCAN", "program": "our DFT code", "energy_above_hull_meV_per_atom": 6, "magnetic_order": "none"}, "notes_on_the_results": {"notes": ["Charges from +2 to 0 were calculated, in a supercell of 160 atoms whose images lie 10.4 Å apart. There, at one mean-value k-point, away from Γ, VASP relaxed nine defect structures with PBEsol, and then, with r²SCAN, the best at each charge that the defect held. A relaxation stops, often at its first step in the second functional, once it is predicted to gain under 4 meV more in the first or 8 meV in the second, and that gain is counted. One that runs out of steps may have up to 50 meV left. The size correction (after Kumagai and Oba) uses a static permittivity of 7.6 to 8.0 by axis. Of three sites it is on the one that is lowest at a charge of +2, by 1.25 and 1.40 eV in PBEsol. Its other charges were started only there, and on another site its levels may differ. Of the six sites that O has, only three were calculated.", "VASP then ran HSE06 on three of the defect's structures and on the perfect cell, with the atoms held. Those are the states that were stable in r²SCAN or might become so, and the hybrid hasn't tested any other charge. The valence-band top is the perfect cell's highest level, moved by r²SCAN's step from its k-point to the true top, and the gap of 5.0 eV is HSE06's by our DFT code.", "As the Fermi level rises through the gap, the defect's charge goes from +2 to 0. (+2/0) lies 2.54 eV above the valence-band top and 2.45 eV below the conduction-band bottom. It takes more than one electron at once (negative U), and there the charge +1 lies 0.48 eV higher. No negative state was found to be stable in the gap.", "Counting from the valence-band top, the study from r²SCAN's energies, in the same gap, has (+2/0) at 2.46 eV.", "At a charge of +2, one Ge atom nearby moves 1.2 Å away from the site, and then has 4 O at 1.72 to 1.89 Å. At a charge of 0, its nearest Ge (at first 1.71 Å away) moves about 0.3 Å inwards, and its 2 nearest Mg (at first 2.01 to 2.06 Å away) move about 0.1 Å outwards.", "No run was made at a negative charge, since the search stops where PBEsol shows no level of the defect's own for more electrons, so such a state isn't ruled out.", "HSE06 often makes so wide a gap too narrow, by a few tenths of an eV or, in the widest, by over 2 eV, so levels may lie further from one edge or both than is given, and one just inside the true gap may be missed.", "The remaining notes are on the crystal's structure and ground state.", "The crystal lies 6 meV per atom above another structure of this formula, a measured one (COD 9000963) in space group C2/c."]}, "run_times": {"this_property": ["Our DFT code, r²SCAN single point (80 atoms, 12 k-points): 13 s on 16 vCPUs (AMD EPYC).", "Our DFT code, HSE06 single point (80 atoms, 8 k-points): 3.9 min on 32 vCPUs (AMD EPYC).", "Our DFT code, r²SCAN single point with band energies (80 atoms, 24 k-points, bands at 4 k-points): 32 s on 16 vCPUs (AMD EPYC).", "Our DFT code, r²SCAN DFPT Γ-point phonons, permittivity and Born charges with their ground state (80 atoms, 12 k-points, further k-points of its own for the field's response): 18 min on 16 vCPUs (Intel Xeon).", "pydefect, finite-size charge corrections, 10 runs: 2 to 4 s each on 4 vCPUs, summing to 30 s.", "Its runs, timed or not, include those on the perfect crystal, and the semilocal search for the defect's structures."]}}